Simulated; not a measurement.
{"formula": "Y3CoSn3", "space_group": "C2/m", "property": "electric field gradients and quadrupole couplings", "method": {"name": "r²SCAN", "program": "dft", "known_error": "In our tests on 74 crystals, none a known magnet or with a U, 83 quadrupole couplings lay typically 10% from the measured ones, but small ones can be far off, and in four salts with nearly degenerate d orbitals Fe's Mössbauer splittings were mostly 1.6 to 3 times too large."}, "notes": ["The gradients are for atoms at rest. Vzz is the tensor's principal value of largest size. A coupling is the size of eQVzz/h, for the isotope's tabulated quadrupole moment Q (Stone, IAEA, INDC(NDS)-0833, 2021). A site's number counts its element's sites in the structure's order.", "Spin–orbit coupling is left out, which can move the gradients at and beside Sn. In our tests it moved some heavy elements' by next to nothing, and Bi's in Bi₂Se₃ by over half.", "The gradients are those of the magnetic state, whose order, uneven filling of the orbitals or slight distortion can give a site a gradient or an asymmetry that the structure's symmetry forbids. Where it makes a site's atoms differ, the largest is given. An NQR line leaves out the hyperfine field of that order, which would split it.", "The remaining notes are on the crystal's structure and ground state.", "r²SCAN puts the magnetic metals Cr, Fe and Co too low in energy beside many of their compounds, so one that has been made can seem unstable, most of all where that element is among its competing phases.", "r²SCAN can give a metal moments that are too large, or that the real one lacks, and can choose the wrong order."], "caution": "Some of these results are doubtful; see the notes after them.", "structure": {"cell": {"a": 11.196, "b": 4.376, "c": 14.941, "beta": 108.82}, "sites": [["Y", "4i", 0.0248, 0, 0.3818], ["Y", "4i", 0.0992, 0, 0.9207], ["Y", "4i", 0.2396, 0, 0.2373], ["Co", "4i", 0.2658, 0, 0.6157], ["Sn", "4i", 0.3497, 0, 0.4597], ["Sn", "4i", 0.3726, 0, 0.923], ["Sn", "4i", 0.4761, 0, 0.7648]], "relaxed_in": "r²SCAN", "starting_structure": "a calculated one from the Alexandria database"}, "values": {"sites": {"Y1": {"Vzz_1e21_V_per_m2": 1.98, "asymmetry": 0.8}, "Y2": {"Vzz_1e21_V_per_m2": 1.27, "asymmetry": 0.04}, "Y3": {"Vzz_1e21_V_per_m2": -0.6, "asymmetry": 0.81}, "Co": {"Vzz_1e21_V_per_m2": -1.63, "asymmetry": 0.96, "Vzz_axis": "at 66° to its shortest bond (to Sn)", "isotope": "59Co", "quadrupole_coupling_size_MHz": 16.6, "highest_NQR_line_MHz": 3.21}, "Sn1": {"Vzz_1e21_V_per_m2": 17.6, "asymmetry": 0.09}, "Sn2": {"Vzz_1e21_V_per_m2": -12.3, "asymmetry": 0.03}, "Sn3": {"Vzz_1e21_V_per_m2": 15.8, "asymmetry": 0.08}}}, "ground_state": {"method": "r²SCAN", "program": "dft", "energy_above_hull_meV_per_atom": 56, "magnetic_order": "antiferromagnetic"}, "notes_on_the_results": {"notes": ["By Löwdin's projections, Co's d orbitals hold 7.82 electrons, and dxy + dx²−y² − (dxz + dyz)/2 − dz² is −0.05, with z along the axis of Vzz. These counts move charge from anions to cations, so they compare only between sites with like neighbours, and to about 0.03 electron. A positive imbalance makes Vzz more positive, but uneven p orbitals, which aren't counted, often outweigh it.", "At Y1, Y2, Y3, Sn1, Sn2 and Sn3, a coarser mesh of k-points may change the gradient by up to a quarter, or by 0.04 × 10²¹ V/m² where it is small.", "Where the asymmetry is near 1, Vzz's sign and axis say little."]}, "run_times": {"this_property": ["r²SCAN single point with electric field gradients, 2 runs (28 atoms, spin-polarised): 91 s (72 k-points) and 3.1 min (144 k-points) on 16 vCPUs (AMD EPYC).", "r²SCAN single point (28 atoms, 144 k-points, spin-polarised): 3.5 min on 16 vCPUs (AMD EPYC).", "Together these used 2.2 vCPU-hours."]}}